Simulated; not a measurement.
{"property": "core-level binding energies and their shifts (XPS)", "surface": "hydroxylated α-Al₂O₃(0001), with 15.3 bridging OH per nm²", "species": "What this step leaves on the surface.", "step": "Oxidant's insertion, on hydroxylated α-Al₂O₃(0001), with 15.3 bridging OH per nm²: first AlEt₃ monomer binds at O–H and loses Et as C₂H₆; and in this step H₂O₂ puts one oxygen into the grafted atom's bond to Et", "equation": "O–AlEt₂* + H₂O₂ → O–AlEt(OEt)* + H₂O", "notation": "A star marks what is bound to the surface. The atoms before a grafted atom count the surface's hydrogens that its ligands have taken, and it may be bonded to more. Et is ethyl.", "molecules": ["AlEt₃, triethylaluminium", "H₂O₂, hydrogen peroxide"], "structure_from": "r²SCAN+rVV10 in our DFT code relaxed it, after a search with a learned potential. In that functional the step's energy is -4.50 eV, where a negative one is downhill. That doesn't show that the step occurs, and the product may have lower forms.", "series": ["Core levels after a step on several surfaces: first AlEt₃ monomer binds at X–H and loses Et as C₂H₆; and in this step H₂O₂ puts one oxygen into the grafted atom's bond to Et, changing the surface", "Core levels after a step on hydroxylated α-Al₂O₃(0001), with 15.3 bridging OH per nm²: first AlL₃ binds at O–H and loses L as HL; and in this step H₂O₂ puts one oxygen into the grafted atom's bond to L, changing the ligand L", "Core levels after a step on hydroxylated α-Al₂O₃(0001), with 15.3 bridging OH per nm²: first AlEt₃ monomer binds at O–H and loses Et as C₂H₆; and in this step a molecule puts one oxygen into the grafted atom's bond to Et, changing the molecule"], "slab": "The slab was cut from the bulk crystal, with 4 Al–O₃–Al layers, of which the lowest is held. Each outer Al was replaced by three H. Its back is bare and relaxed. Here its cell has 50 Al, 85 O, 30 H and 4 C in all, on 1.37 nm², which makes 0.73 of the added species per nm².", "definition": "A binding energy is the energy that takes one electron out of that atom's core shell, with the other electrons relaxed and the nuclei held, as in the main line of an X-ray photoelectron spectrum (XPS). It counts from the clean face's vacuum level, with the substrate's own lines held where they are on the clean face, as spectra are aligned in practice. A measured spectrum counts from the sample's Fermi level, and so lies several eV lower, so it's the distances between the lines here, the substrate's included, that compare with one. A shift is this line less the other, so that a positive one is a higher binding energy. Its initial-state part is the change in the depth of the shell's Kohn–Sham level without a hole, and its final-state part is the rest, which is negative where the hole is better screened. Satellites, multiplets and vibrations are left out.", "method": "Plane-wave PAW DFT in VASP 6.6.1, in r²SCAN, HSE06 and PBEsol, all on that one structure, with a cutoff of 450 eV, real-space projectors, Gaussian smearing of 0.05 eV, the Γ point, and the Coulomb kernel cut off across the vacuum. The PAW files are Al_GW, O, H and C. Each energy is the difference of two self-consistent total energies, with and without the hole (ΔSCF). The hole is spherical and has no spin, and the rest of the core is frozen. The runs have no spin. The electron leaves the slab. Our own classical correction turns the thin slab, with a hole in every cell, into a thick solid with one hole. It treats the hole as a charge in a layered dielectric (after Komsa and Pasquarello, Phys. Rev. Lett. 110, 095505, 2013), whose permittivity is the slab's own answer to a field in r²SCAN. With a hole the bands' fillings are held, with few or no empty bands, so VASP's warnings of too few bands and of their order are expected. The energy is minimised until a step gains under 3 meV, or for at most 16 steps (twice, if those still gain over 30), in PBEsol from the ground state's orbitals, and then in each other functional from the last one's. That aims at the state which grows out of the ground state, though where the hole pulls an empty level down, electrons can drift into it. Charges are Bader's, from critic2, and count the hole's own. They're only a rough guide to a shift, since a hole makes its atom's basin swell, and the border between two atoms of one element moves easily. So a species' gain of Bader electrons overstates what the hole draws from the slab, most of all where its atom is bonded to the surface. A bond here is a distance within about 0.4 Å of the sum of two covalent radii. For H that is 0.3 Å, so a line's fragment may be named without an H that bridges to the surface.", "scale": "The calculation gives only differences, so each functional is made to match one measured line of each element, which no shift depends on: Al 2p3/2 at 72.7 eV from the Fermi level in aluminium (as given by Preobrajenski et al., 2021), with HSE06 made to match r²SCAN on AlCl3 gas instead; O 1s at 539.9 eV in H2O gas (as given by Ozaki et al., 2016); C 1s at 290.84 eV in CH4 gas (as given by Wang and Chong, 2025). ", "known_errors": "Our lab check was on OH, water and small molecules on oxides, half of them on TiO₂. r²SCAN missed 14 measured shifts between two lines of one element in one sample by 0.30 eV on average, or 11% of their mean size (HSE06 by 0.31 eV and PBEsol by 0.29 eV), and by 1.1 at most, and had the right sign in 14 of the 14 of 0.2 eV or more. It missed 4 distances between lines of unlike elements by 0.34 eV on average, or 0.16% (HSE06 by 0.26 eV and PBEsol by 0.53 eV), and by 0.5 at most. That met our own marks. It had no case like this one, with such a species on this sort of substrate, so these values' errors may be larger. The scale of Al is set in a metallic crystal, and carries over to other materials less well. On such scales r²SCAN's binding energies of gases were off from measurements by -0.1 to +0.1 eV for Sn, -1.2 to -0.3 eV for Ti, -1.1 to -0.3 eV for Cr, +0.3 to +0.4 eV for Fe and +0.2 to +0.9 eV for Co (at most 0.3%), and no other element was tested. A distance between such a line and another element's has that error too, and shifts between like compounds should be surer. On the molecules by which we chose the PAW files, r²SCAN's shifts differed on average from those of all-electron PySCF, whose whole core relaxes, by 0.15 eV for Al (6%; 6 molecules; 0.09 eV in the final-state part alone), 0.03 eV for O (2%; 8 molecules; 0.05 eV in the final-state part alone) and 0.05 eV for C (1%; 10 molecules; 0.03 eV in the final-state part alone). In tests on a few insulators and semiconductors, a line moved by 0.03 eV on average and 0.16 at most with the holes twice as far apart, at the same coverage (21 holes, in PBEsol); by 0.03 eV on average and 0.10 at most with a thicker slab (9 holes, in PBEsol); by 0.01 eV on average and 0.08 at most with a finer k-mesh (15 holes, in PBEsol); by 0.03 eV on average and 0.13 at most with a cutoff of 600 eV and exact projectors (9 holes, in r²SCAN). Between our thin slabs of one compound, the distance of the substrate's own lines from each other varies by up to about 0.4 eV (0.7 in SrTiO₃). No shift of a surface species from a free molecule was checked against measurements, and such a one also has the error of the face's vacuum level. The lines are for this coverage, and include the field of the species in the other cells. In three PBEsol tests outside metals, a quarter of the coverage moved a line by 0.14 to 0.37 eV, or 14 to 27% of the species' change to the vacuum level. A line also depends on its structure: bonds 0.02 Å shorter moved one molecule's Hf 4f by 0.22 eV.", "substrate": {"about": "Its own lines are of a hole on one atom near the clean slab's middle, which is only 4 Å under its outermost atoms, moved by their initial-state shifts to the mean of that element's atoms there.", "binding_energy_eV": {"Al 2p3/2": {"r²SCAN": 77.52, "HSE06": 77.42, "PBEsol": 77.28}, "O 1s": {"r²SCAN": 534.24, "HSE06": 534.16, "PBEsol": 534.34}}, "standard_deviation_of_those_atoms'_levels_in_r²SCAN_eV": {"Al": 0.13, "O": 0.04}, "electronic_permittivity_in_the_slab's_middle_in_r²SCAN": 3.1, "change_of_the_vacuum_level_from_the_clean_face's_in_r²SCAN_eV": 0.57}, "lines": [{"line": "Al 2p3/2", "atom": "Al1", "which_is": "Al in C4H10AlO, bonded to O and C, and to 2 O of the surface", "atoms_like_it_with_itself": 1, "bond_lengths_ang": {"O": [1.76], "C": [1.98], "surface O": [1.77, 1.86]}, "height_over_the_clean_face's_outermost_heavy_atom_ang": 1.4, "binding_energy_eV": {"r²SCAN": 77.4, "HSE06": 77.33, "PBEsol": 77.27}, "shifts": [{"from": "the substrate's own line", "eV": {"r²SCAN": -0.12, "HSE06": -0.08, "PBEsol": -0.01}, "initial-state_part_in_r²SCAN_eV": -0.38, "final-state_part_in_r²SCAN_eV": 0.26}, {"from": "free AlEt3's Al bonded to 3 C", "eV": {"r²SCAN": -1.51, "HSE06": -1.54, "PBEsol": -1.61}, "initial-state_part_in_r²SCAN_eV": -0.78, "final-state_part_in_r²SCAN_eV": -0.73}], "in_r²SCAN": {"bader_charge_without_and_with_the_hole_e": [2.42, 2.72], "species'_gain_of_bader_electrons_with_the_hole": 0.27, "correction_for_the_hole's_images_already_included_eV": 2.44}}, {"line": "O 1s", "atom": "O2", "which_is": "O in C4H10AlO, bonded to C and Al", "atoms_like_it_with_itself": 1, "bond_lengths_ang": {"C": [1.41], "Al": [1.76]}, "hydrogen_bonds": ["accepted from O, 1.60 Å from the H"], "height_over_the_clean_face's_outermost_heavy_atom_ang": 2.2, "binding_energy_eV": {"r²SCAN": 535.22, "HSE06": 535.16, "PBEsol": 535.35}, "shifts": [{"from": "the substrate's own line", "eV": {"r²SCAN": 0.98, "HSE06": 1.01, "PBEsol": 1.01}, "initial-state_part_in_r²SCAN_eV": 0.41, "final-state_part_in_r²SCAN_eV": 0.57}, {"from": "free H2O2's O bonded to H and O", "eV": {"r²SCAN": -5.65, "HSE06": -5.73, "PBEsol": -5.62}, "initial-state_part_in_r²SCAN_eV": -3.54, "final-state_part_in_r²SCAN_eV": -2.11}], "in_r²SCAN": {"bader_charge_without_and_with_the_hole_e": [-1.37, -0.78], "species'_gain_of_bader_electrons_with_the_hole": 0.12, "correction_for_the_hole's_images_already_included_eV": 2.55}}, {"line": "C 1s", "atom": "C3", "which_is": "C in C4H10AlO, bonded to 2 H, C and Al", "atoms_like_it_with_itself": 1, "bond_lengths_ang": {"H": [1.1, 1.1], "C": [1.54], "Al": [1.98]}, "height_over_the_clean_face's_outermost_heavy_atom_ang": 2.7, "binding_energy_eV": {"r²SCAN": 287.7, "HSE06": 287.74, "PBEsol": 287.84}, "shifts": [{"from": "free AlEt3's C bonded to 2 H, C and Al", "eV": {"r²SCAN": -1.66, "HSE06": -1.66, "PBEsol": -1.64}, "initial-state_part_in_r²SCAN_eV": -0.93, "final-state_part_in_r²SCAN_eV": -0.73}], "in_r²SCAN": {"bader_charge_without_and_with_the_hole_e": [-0.6, -1.3], "species'_gain_of_bader_electrons_with_the_hole": 0.1, "correction_for_the_hole's_images_already_included_eV": 2.58}}, {"line": "C 1s", "atom": "C4", "which_is": "C in C4H10AlO, bonded to 2 H, O and C", "atoms_like_it_with_itself": 1, "bond_lengths_ang": {"H": [1.1, 1.1], "O": [1.41], "C": [1.52]}, "height_over_the_clean_face's_outermost_heavy_atom_ang": 3.4, "binding_energy_eV": {"r²SCAN": 290.5, "HSE06": 290.51, "PBEsol": 290.49}, "shifts": [{"from": "free AlEt3's C bonded to 2 H, C and Al", "eV": {"r²SCAN": 1.14, "HSE06": 1.11, "PBEsol": 1.01}, "initial-state_part_in_r²SCAN_eV": 1.37, "final-state_part_in_r²SCAN_eV": -0.23}], "in_r²SCAN": {"bader_charge_without_and_with_the_hole_e": [0.58, -0.53], "species'_gain_of_bader_electrons_with_the_hole": 0.09, "correction_for_the_hole's_images_already_included_eV": 2.66}}, {"line": "C 1s", "atom": "C5", "which_is": "C in C4H10AlO, bonded to 3 H and C", "atoms_like_it_with_itself": 2, "bond_lengths_ang": {"H": [1.09, 1.09, 1.09], "C": [1.54]}, "height_over_the_clean_face's_outermost_heavy_atom_ang": 3.1, "binding_energy_eV": {"r²SCAN": 288.81, "HSE06": 288.83, "PBEsol": 288.83}, "shifts": [{"from": "free AlEt3's C bonded to 3 H and C", "eV": {"r²SCAN": -1.53, "HSE06": -1.53, "PBEsol": -1.54}, "initial-state_part_in_r²SCAN_eV": -0.72, "final-state_part_in_r²SCAN_eV": -0.81}], "in_r²SCAN": {"bader_charge_without_and_with_the_hole_e": [-0.03, -1.07], "species'_gain_of_bader_electrons_with_the_hole": 0.08, "range_of_the_like_atoms'_initial-state_shifts_from_this_one_eV": [0.0, 0.11], "correction_for_the_hole's_images_already_included_eV": 2.62}}, {"line": "O 1s", "atom": "O6", "which_is": "surface O bonded to H and 2 Al, and to Al of the species", "atoms_like_it_with_itself": 1, "bond_lengths_ang": {"H": [1.0], "Al": [1.89, 2.22], "species Al": [1.86]}, "hydrogen_bonds": ["donated to O, 1.78 Å from the H"], "height_over_the_clean_face's_outermost_heavy_atom_ang": 0.1, "binding_energy_eV": {"r²SCAN": 536.19, "HSE06": 536.11, "PBEsol": 536.14}, "shifts": [{"from": "the substrate's own line", "eV": {"r²SCAN": 1.95, "HSE06": 1.95, "PBEsol": 1.8}, "initial-state_part_in_r²SCAN_eV": 1.39, "final-state_part_in_r²SCAN_eV": 0.56}], "in_r²SCAN": {"bader_charge_without_and_with_the_hole_e": [-1.56, -0.94], "correction_for_the_hole's_images_already_included_eV": 2.27}}, {"line": "O 1s", "atom": "O7", "which_is": "surface O bonded to 2 Al, and to Al of the species", "atoms_like_it_with_itself": 1, "bond_lengths_ang": {"Al": [1.8, 1.92], "species Al": [1.77]}, "hydrogen_bonds": ["accepted from O, 2.23 Å from the H"], "height_over_the_clean_face's_outermost_heavy_atom_ang": 0.1, "binding_energy_eV": {"r²SCAN": 534.05, "HSE06": 533.97, "PBEsol": 534.14}, "shifts": [{"from": "the substrate's own line", "eV": {"r²SCAN": -0.19, "HSE06": -0.19, "PBEsol": -0.2}, "initial-state_part_in_r²SCAN_eV": -0.46, "final-state_part_in_r²SCAN_eV": 0.27}], "in_r²SCAN": {"bader_charge_without_and_with_the_hole_e": [-1.65, -0.93], "correction_for_the_hole's_images_already_included_eV": 2.27}}], "agreement_of_the_functionals": {"shifts_whose_sign_they_agree_on": 8, "shifts_whose_sign_they_disagree_on": 0, "other_shifts_within_0.1_eV_of_zero_in_one_or_more": 1, "their_mean_span": "0.07 eV, or 5% of the shifts' mean size"}, "clean_face's_top_atoms'_binding_energies_in_r²SCAN_eV": ["O bonded to H and 2 Al, 0.0 Å deep: 535.89", "Al bonded to 6 O, 0.9 Å deep: 77.47", "Al bonded to 6 O, 1.2 Å deep: 77.80", "O bonded to 4 Al, 2.2 Å deep: 534.48"], "structure": {"about": "In Å, with z along the outward normal. The atoms with lines are numbered, and the rest of the species and the slab's nearest atoms follow.", "cell_ang": [[12.576, 0.0, 0.0], [-6.288, 10.891, 0.0], [0.0, 0.0, 21.0]], "atoms": ["Al1 0.00 0.00 0.00", "O2 -1.10 -1.07 0.86", "C3 1.15 0.88 1.35", "C4 -1.86 -0.75 1.99", "C5 0.83 2.34 1.72", "O6 0.84 -1.09 -1.25", "O7 -0.82 0.83 -1.33", "C -3.30 -1.21 1.82", "H -3.76 -0.70 0.97", "H -3.32 -2.29 1.63", "H -3.89 -1.01 2.71", "H -1.85 0.34 2.19", "H -1.42 -1.23 2.88", "H 0.89 3.01 0.87", "H -0.19 2.43 2.11", "H 1.50 2.73 2.50", "H 1.06 0.26 2.25", "H 2.22 0.80 1.09", "H 1.73 -0.64 -1.38", "H -1.75 -1.45 -0.56", "Al 0.14 2.04 -2.26", "Al 1.10 -2.65 -2.28", "Al -0.75 -0.52 -2.68", "H 1.94 1.79 -0.57", "H -3.05 1.05 -1.37", "H -4.18 -2.44 -0.57", "O -1.85 -1.55 -1.54", "H 0.51 4.20 -1.38", "O 0.46 0.60 -3.56", "O -0.26 3.60 -1.40", "O 2.65 -2.97 -1.40", "O -3.81 0.45 -1.41", "H 2.97 3.77 -0.58", "O 1.74 1.62 -1.49", "O 2.19 -1.65 -3.53", "O 3.51 -0.59 -1.43", "O -0.27 -2.13 -3.53", "O -0.03 -3.74 -1.40", "O -1.21 2.51 -3.55", "O -2.31 -0.10 -3.58", "H 3.78 -0.96 -0.59", "O -4.55 -2.19 -1.42"]}, "run_times": ["the ground state of a slab in VASP, in PBEsol and then r²SCAN and then HSE06, with its answer to a field (169 atoms): 1,578 s on 16 vCPUs (AMD EPYC).", "a core hole of a slab in VASP, in PBEsol and then r²SCAN and then HSE06, 7 runs (169 atoms): 771 to 1,304 s each on 16 vCPUs (AMD EPYC, Intel Xeon)."]}